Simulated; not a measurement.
{"formula": "CoPtNpO6", "space_group": "P-31c", "property": "Mössbauer parameters", "of": {"nucleus": "237Np"}, "method": {"name": "r²SCAN", "program": "dft", "known_error": "In our tests its isomer shifts missed 6 measured ones by 6 mm/s on average, of a range of 92."}, "notes": ["The parameters are for atoms at rest. They are calculated with harder PAW data than usual. Velocities are for the γ ray of 59.54 keV. They are calculated without the U, on the structure and in the magnetic order that r²SCAN+U gave. The coupling is eQVzz, for the ground level's tabulated quadrupole moment Q of +3886 mb (Stone, IAEA, INDC(NDS)-0833, 2021).", "The isomer shift is against NpAl₂, from the density at the nucleus by a straight line that is fitted to the measured shifts of 6 sites. So few sites, of which only one is in a metal, make the known error itself unsure. The one of Np(VI) was missed by 16 mm/s when it was left out of the fit. We haven't compared this nucleus's calculated couplings with measured ones.", "Spin–orbit coupling is left out, which can move the gradients at and beside Pt and Np. In our tests it moved some heavy elements' by next to nothing, and Bi's in Bi₂Se₃ by over half.", "The gradients are those of the magnetic state, whose order, uneven filling of the orbitals or slight distortion can give a site a gradient or an asymmetry that the structure's symmetry forbids.", "The remaining notes are on the crystal's structure and ground state.", "The ground state's moments on neptunium are the spins alone, without the orbital moments that spin–orbit coupling brings. The real moments on neptunium, and their order, may be quite different, or they may vanish.", "In our tests on oxides, the gap in r²SCAN with a U missed measured ones by 0.5 eV on average, and was about as often too wide as too narrow.", "r²SCAN+U can choose the wrong magnetic order, or give one to a crystal that really has none."], "caution": "The crystal's structure or ground state is in some doubt; see the notes after the results.", "structure": {"cell": {"a": 5.203, "c": 9.083}, "sites": [["Co", "2b", 0, 0, 0], ["Pt", "2c", "1/3", "2/3", 0.25], ["Np", "2d", "2/3", "1/3", 0.25], ["O", "12i", 0.0091, 0.3413, 0.128]], "relaxed_in": "r²SCAN+U (U = 2.3 eV on Co and 1 eV on Np)", "starting_structure": "a calculated one from the Alexandria database"}, "values": {"sites": {"Np": {"isomer_shift_mm_per_s": -57, "quadrupole_coupling_mm_per_s": null}}}, "ground_state": {"method": "r²SCAN+U", "program": "dft", "energy_above_hull_meV_per_atom": 66, "magnetic_order": "ferromagnetic"}, "notes_on_the_results": {"notes": ["At Np the calculation gives a quadrupole coupling eQVzz of +45.81 mm/s, from Vzz = +23.4 along c and η = 0, with Vzz in 10²¹ V/m².", "No quadrupole coupling is given as a value, since the f shell may be partly filled, and this calculation can't be relied on for which of its orbitals are filled.", "No hyperfine field is given, since at Np it usually comes mostly from the 5f electrons' orbital moment, which needs spin–orbit coupling.", "The remaining notes are on the crystal's structure and ground state.", "The electrons with a U may settle in several states, and this is the lowest that a search found in this cell."]}, "run_times": {"this_property": ["r²SCAN single point (18 atoms, 48 k-points, spin-polarised): 57 s on 4 vCPUs (Intel Xeon).", "r²SCAN single point (18 atoms, 196 k-points, spin-polarised): 29 s on 16 vCPUs (Intel Xeon).", "r²SCAN single point with electric field gradients (18 atoms, 196 k-points, spin-polarised, 800 eV cutoff): 1.7 min on 16 vCPUs (Intel Xeon).", "Together these used 38 vCPU-minutes."]}}